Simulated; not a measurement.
{"formula": "YCuW2O8", "space_group": "P2/c", "property": "band gap under pressure", "method": {"name": "r²SCAN, from cells of slightly less and more volume with the shape and atoms relaxed, at 0 K", "program": "dft", "known_error": "In our tests of r²SCAN on nine mostly stiff crystals without moments, the gap's dE/d ln V was on average 1.0 eV from the measured one and its dE/dP 7 meV per GPa, though a soft crystal's error per GPa can be many times that."}, "notes": ["The slopes leave out spin–orbit coupling, which can change them.", "The remaining notes are on the crystal's structure and ground state.", "r²SCAN binds monovalent Cu in oxides too weakly against divalent Cu and the metal, by about 0.1 eV for each Cu atom in our test against measurement. So it makes Cu₂O unstable against CuO and Cu, though the real one is stable.", "r²SCAN puts Cu's and Ag's filled d levels too high, so such a compound's gap is typically 0.8 to 1.5 eV too narrow, and can close."], "caution": "Some of these results are doubtful; see the notes after them.", "values": {"gap_slope_with_pressure_meV_per_GPa": null, "gap_slope_with_log_volume_eV": null, "least_direct_gap_slope_with_log_volume_eV": null, "hydrostatic_bulk_modulus_GPa": 88.3}, "structure": {"cell": {"a": 4.982, "b": 5.895, "c": 10.889, "beta": 113.73}, "sites": [["Y", "2e", 0, 0.1869, 0.25], ["Cu", "2f", 0.5, 0.7762, 0.25], ["W", "4g", 0.235, 0.323, 0.9833], ["O", "4g", 0.1502, 0.4164, 0.6138], ["O", "4g", 0.2122, 0.1317, 0.1064], ["O", "4g", 0.2734, 0.1358, 0.8612], ["O", "4g", 0.3498, 0.3869, 0.4067]], "relaxed_in": "r²SCAN", "starting_structure": "a measured one from the Crystallography Open Database"}, "ground_state": {"method": "r²SCAN", "program": "dft", "energy_above_hull_meV_per_atom": 16, "band_gap_eV": 1.13, "band_gap_with_spin_orbit_eV": 1.11, "magnetic_order": "none"}, "notes_on_the_results": {"notes": ["With 2% less and more volume (steps of 0.02 in ln V), and the shape and atoms relaxed, the pressure changes by +1.75 and −1.78 GPa, which is a bulk modulus of 88.3 GPa. Each 1% of volume changes a by 0.05%, b by 0.86% and c by 0.32%, and the angles too.", "The r²SCAN gap changes by −30 meV when squeezed and by +40 meV when stretched. Those make no single slope. The squeezed side alone gives a dE/d ln V of 1.50 eV and the stretched side 2.02, and neither counts as a result.", "The least direct gap changes by −28 meV when squeezed and by +36 meV when stretched. Those make no single slope. The squeezed side alone gives a dE/d ln V of 1.39 eV and the stretched side 1.81, and neither counts as a result."]}, "run_times": {"this_property": ["r²SCAN relaxation in a fixed cell, 7 runs (24 atoms, 140 k-points): from 21 s (2 steps) to 52 s (6 steps) on 16 vCPUs (AMD EPYC), summing to 4.6 min.", "r²SCAN single point with band energies, 3 runs (24 atoms, 36 k-points): from 12 s (bands at 58 k-points) to 17 s (bands at 62 k-points) on 16 vCPUs (AMD EPYC), summing to 42 s.", "Together these used 85 vCPU-minutes."]}}